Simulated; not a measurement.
{"material": "amorphous SiO₂/largely crystalline HfO₂ with an oxide layer of 50% Tb and 50% Tm", "family": "dipole layers between amorphous silica and largely crystalline hafnia", "design": {"dopant": "Tb", "codopant": "Tm", "share": 50}, "added_cations_1e14_per_cm2": {"Tb": 3.63, "Tm": 3.63}, "method": "Learned potentials made this structure. NEP89 quenched the two films, and PET-MAD relaxed them, and then, with every mass set to 25 u, melted the middle of the stack at 5000 K, held it at 3200 K for 4.5 ps, cooled it to 1400 K in 9 ps and then to 100 K, and relaxed it. r²SCAN in our DFT code at 500 eV (PAW, Γ point, dipole correction) then relaxed it for up to 12 steps, towards 0.12 eV/Å. Atoms tagged 0 stayed where the potentials put them, and those tagged 2 moved as one body. The undoped stacks' and crystalline oxides' values were calculated beforehand in our DFT code, with the same PAW files. A threshold shift is the vacuum step of a blank, which is the same stack with a layer of HfO₂, less this stack's. The learned potential is poor for open 4f shells, so it melted Y in place of Tb, and only the DFT relaxation tells the two apart. There Tb is trivalent, with its 4f electrons held in the core, so their levels are left out of the gap. The learned potential is poor for open 4f shells, so it melted Lu in place of Tm, and only the DFT relaxation tells the two apart. There Tm is trivalent, with its 4f electrons held in the core, so their levels are left out of the gap.", "check_against_measurements": "This method missed its check: for six elements, differences between mean shifts were 0.32 V off, where 0.25 was allowed and predicting no change gives 0.44. That supports a large change's direction, and not its size. The other quantities are unchecked. No measured shift was compared for Tb. No measured shift was compared for Tm.", "limits": "There is no silicon channel, gate metal or fixed charge, and the layer was put at the interface by hand. The potentials have no explicit long-range electrostatics. PET-MAD's energies favour large dipoles more than r²SCAN's do, so it probably exaggerates differences between layers. The slab's free faces can set its gap. The melt's height is fixed by an assumed volume for each oxide, which the added thickness mostly repeats.", "note": "This is one small glass. Its step scatters from glass to glass by 0.6 to 1.2 V, depending on the layer, so only the mean of many is a prediction. A state's shares are as our DFT code divides it among the atoms, and another division would give other shares.", "caution": "Some of these results are doubtful; see the notes after them.", "zero_of_the_shifts": "The blank only adds HfO₂ to HfO₂, which should shift nothing, yet its vacuum step lies 0.26 ± 0.05 V from that of the stack with no layer, for an unknown cause. So the zero of these shifts is unsure by about that much, and those from the blank were mostly more negative than the measured ones.", "threshold_shift_of_all_cells_V": {"mean": -0.295, "standard_error": 0.077, "cells": 128, "mean_from_the_stack_with_no_layer": -0.03}, "r2SCAN": {"vacuum_step_hafnia_less_silica_eV": -0.364, "slab_gap_eV": 3.143, "highest_filled_state_shares": {"O": 0.95, "Si": 0.02, "Hf": 0.0, "Tb": 0.01, "Tm": 0.01}, "lowest_empty_state_shares": {"O": 0.58, "Si": 0.41, "Hf": 0.0, "Tb": 0.01, "Tm": 0.0}, "threshold_shift_V": -1.635, "largest_force_left_eV_per_angstrom": 0.111, "dopants": {"Tb": {"effective_coordination_number": 5.14, "oxygen_bond_angstrom": 2.24, "share_of_its_oxygens_on_Si": 0.35, "share_of_its_oxygens_on_Hf": 0.75}, "Tm": {"effective_coordination_number": 5.75, "oxygen_bond_angstrom": 2.216, "share_of_its_oxygens_on_Si": 0.27, "share_of_its_oxygens_on_Hf": 0.82}}, "Si_O_Si_bridges": 41, "oxygens_on_one_Si": 13, "O_O_bonds": 0}, "HSE06_on_that_structure": {"vacuum_step_hafnia_less_silica_eV": -0.463, "slab_gap_eV": 4.192}, "structure_from_the_learned_potentials": {"cell_angstrom": [10.5, 10.5, 29.0], "elements": "O O O O Si O O Si O O O Si O O Si O O Si O O O O O O O O O O Si O Si O Si O O Si O Si O O O O Si O Si O O Si O O Si Si Si O O Si O O O O O Si Si O Si Si O Si Si Si O O O O O O O O O O O Hf Hf O Hf Hf O O O O O O O O O O O O O Hf O Hf O Hf O O O Hf O O O O Hf O O O O O Hf O Hf O Hf Hf Hf Hf Hf Hf Hf Hf O O O Hf Hf O O Hf O O O Hf O Hf O O O Tb O Tb Tm Tm O O O O O O Tm Tb O O Tm Tb", "tags": "10111101010011110011001101001001100010001001010101010111000000010100100111211111222121211122212122222212121112221111221211211111212212222222111211111111111111111111", "positions_angstrom": [[1.155, 2.011, 9.721], [8.316, 8.392, 5.38], [7.197, 7.267, 15.259], [0.183, 2.959, 12.062], [2.52, 7.659, 12.972], [8.628, 1.013, 13.73], [6.318, 6.711, 5.202], [4.241, 4.224, 13.836], [1.421, 1.264, 5.456], [5.251, 9.299, 10.331], [6.534, 1.057, 5.881], [5.37, 5.598, 5.894], [10.393, 0.004, 12.006], [3.859, 5.624, 9.867], [8.007, 1.323, 15.242], [10.175, 5.37, 14.189], [9.181, 1.003, 5.522], [1.27, 0.757, 8.753], [4.814, 0.518, 16.105], [6.641, 2.131, 15.088], [0.269, 9.429, 5.656], [5.67, 9.144, 5.688], [6.255, 9.534, 14.029], [3.792, 7.958, 8.487], [2.613, 5.385, 7.497], [7.986, 7.464, 12.094], [7.86, 4.992, 8.058], [8.038, 2.604, 7.238], [2.864, 5.168, 11.182], [3.978, 0.631, 5.657], [2.709, 4.539, 6.112], [9.032, 6.222, 9.925], [0.802, 9.414, 11.22], [3.137, 3.019, 6.41], [5.168, 0.045, 7.954], [8.206, 8.943, 8.281], [1.244, 9.947, 9.725], [0.126, 0.5, 6.039], [1.202, 4.577, 5.52], [2.591, 0.856, 7.826], [4.099, 7.714, 13.161], [9.595, 8.329, 7.702], [6.825, 8.054, 5.963], [2.206, 6.437, 11.916], [2.78, 1.459, 6.325], [1.677, 4.394, 10.42], [8.992, 4.563, 5.718], [8.889, 7.584, 10.765], [10.44, 6.802, 5.728], [0.582, 1.196, 14.339], [10.389, 5.257, 6.201], [10.062, 0.202, 13.587], [3.793, 6.082, 8.337], [4.196, 2.619, 14.292], [9.634, 3.684, 9.79], [5.078, 2.048, 15.558], [3.939, 5.173, 5.225], [8.042, 10.459, 7.715], [7.034, 8.044, 7.592], [0.086, 0.824, 7.652], [4.993, 6.322, 7.294], [9.786, 8.22, 6.087], [7.77, 4.099, 6.708], [8.153, 8.763, 9.863], [9.235, 4.966, 8.927], [4.734, 9.195, 8.877], [6.305, 4.276, 6.05], [5.329, 0.082, 6.331], [0.523, 3.247, 10.562], [7.97, 1.132, 6.603], [10.423, 5.112, 7.835], [10.389, 8.078, 11.082], [10.221, 8.894, 18.008], [4.906, 7.588, 16.56], [5.845, 7.073, 23.744], [6.839, 0.0, 19.889], [7.374, 3.719, 19.922], [4.875, 5.374, 18.116], [2.12, 3.535, 19.912], [7.448, 1.893, 18.135], [8.607, 1.822, 21.982], [1.887, 8.818, 23.37], [4.474, 0.07, 22.271], [10.189, 1.724, 18.095], [9.721, 3.572, 22.271], [6.246, 5.356, 19.66], [5.886, 5.316, 21.788], [2.221, 2.133, 17.766], [4.472, 1.571, 18.955], [4.434, 9.01, 18.672], [8.287, 7.068, 23.796], [3.035, 0.069, 23.795], [3.358, 5.32, 21.983], [1.997, 10.496, 19.519], [0.594, 7.071, 23.742], [10.095, 3.517, 20.103], [5.845, 3.569, 23.746], [0.637, 8.818, 21.785], [3.035, 3.569, 23.798], [1.887, 5.319, 23.37], [8.286, 0.069, 23.794], [7.139, 8.818, 23.372], [1.592, 7.55, 14.325], [1.887, 1.817, 23.37], [4.833, 3.722, 20.121], [0.635, 5.32, 21.784], [9.964, 0.043, 20.187], [0.821, 8.861, 19.719], [4.815, 6.982, 20.125], [3.358, 1.821, 21.982], [8.609, 8.819, 21.981], [8.607, 5.32, 21.98], [0.761, 8.648, 16.036], [1.606, 10.404, 16.478], [7.42, 7.007, 19.825], [2.065, 7.209, 19.64], [8.286, 3.571, 23.798], [5.885, 1.811, 21.788], [3.632, 7.061, 18.215], [0.635, 1.81, 21.786], [1.007, 5.304, 19.611], [7.364, 8.614, 17.894], [7.138, 1.818, 23.372], [6.163, 8.614, 19.636], [3.65, 3.552, 18.41], [8.902, 6.975, 18.182], [0.972, 1.838, 19.676], [6.301, 8.972, 15.877], [4.472, 3.57, 22.274], [6.239, 1.984, 19.696], [3.035, 7.069, 23.796], [5.886, 8.817, 21.788], [2.155, 7.604, 16.924], [9.724, 0.07, 22.269], [7.138, 5.319, 23.372], [3.358, 8.819, 21.981], [0.595, 3.571, 23.74], [4.473, 7.071, 22.272], [5.845, 0.07, 23.744], [0.594, 0.07, 23.742], [10.014, 7.088, 20.032], [0.763, 1.771, 16.339], [9.866, 7.165, 16.246], [9.724, 7.07, 22.269], [2.071, 9.017, 12.123], [4.838, 3.179, 16.73], [10.009, 9.268, 14.366], [9.061, 7.151, 14.152], [5.742, 4.789, 14.018], [8.554, 0.042, 18.351], [1.465, 5.6, 15.705], [10.109, 3.332, 13.976], [3.709, 4.313, 12.255], [7.541, 5.414, 17.757], [10.176, 5.31, 18.125], [2.382, 5.189, 17.961], [7.901, 10.461, 16.119], [9.142, 2.372, 15.836], [8.783, 3.568, 18.3], [5.813, 5.625, 16.003], [1.085, 3.52, 15.546], [3.348, 5.135, 14.862], [3.422, 0.179, 17.759], [5.87, 8.439, 12.347]]}, "structure_after_r2SCAN": {"cell_angstrom": [10.5, 10.5, 29.0], "elements": "O O O O Si O O Si O O O Si O O Si O O Si O O O O O O O O O O Si O Si O Si O O Si O Si O O O O Si O Si O O Si O O Si Si Si O O Si O O O O O Si Si O Si Si O Si Si Si O O O O O O O O O O O Hf Hf O Hf Hf O O O O O O O O O O O O O Hf O Hf O Hf O O O Hf O O O O Hf O O O O O Hf O Hf O Hf Hf Hf Hf Hf Hf Hf Hf O O O Hf Hf O O Hf O O O Hf O Hf O O O Tb O Tb Tm Tm O O O O O O Tm Tb O O Tm Tb", "tags": "10111101010011110011001101001001100010001001010101010111000000010100100111211111222121211122212122222212121112221111221211211111212212222222111211111111111111111111", "positions_angstrom": [[1.181, 2.018, 9.697], [8.316, 8.392, 5.38], [7.485, 7.458, 15.035], [0.285, 3.028, 12.0], [2.648, 7.703, 12.851], [8.892, 1.224, 13.574], [6.318, 6.711, 5.202], [4.361, 4.355, 13.737], [1.421, 1.264, 5.456], [5.295, 9.259, 10.284], [6.534, 1.057, 5.881], [5.37, 5.598, 5.894], [10.581, 0.141, 11.861], [3.929, 5.614, 9.844], [8.247, 1.512, 15.074], [10.362, 5.548, 14.091], [9.181, 1.003, 5.522], [1.27, 0.757, 8.753], [5.144, 0.696, 15.924], [6.898, 2.326, 14.833], [0.269, 9.429, 5.656], [5.67, 9.144, 5.688], [6.441, 9.687, 13.847], [3.759, 7.954, 8.468], [2.613, 5.385, 7.497], [8.073, 7.411, 12.047], [7.86, 4.992, 8.058], [8.038, 2.604, 7.238], [2.901, 5.191, 11.125], [3.978, 0.631, 5.657], [2.709, 4.539, 6.112], [9.118, 6.261, 9.875], [0.902, 9.446, 11.16], [3.137, 3.019, 6.41], [5.168, 0.045, 7.954], [8.206, 8.943, 8.281], [1.281, 9.898, 9.632], [0.126, 0.5, 6.039], [1.202, 4.577, 5.52], [2.591, 0.856, 7.826], [4.216, 7.741, 13.047], [9.595, 8.329, 7.702], [6.825, 8.054, 5.963], [2.258, 6.488, 11.819], [2.78, 1.459, 6.325], [1.717, 4.441, 10.321], [8.992, 4.563, 5.718], [8.956, 7.601, 10.733], [10.44, 6.802, 5.728], [0.861, 1.43, 14.16], [10.389, 5.257, 6.201], [10.329, 0.434, 13.44], [3.793, 6.082, 8.337], [4.372, 2.742, 14.174], [9.652, 3.685, 9.774], [5.36, 2.221, 15.37], [3.939, 5.173, 5.225], [8.042, 10.459, 7.715], [7.034, 8.044, 7.592], [0.086, 0.824, 7.652], [4.993, 6.322, 7.294], [9.786, 8.22, 6.087], [7.77, 4.099, 6.708], [8.199, 8.786, 9.864], [9.235, 4.966, 8.927], [4.706, 9.19, 8.863], [6.305, 4.276, 6.05], [5.329, 0.082, 6.331], [0.579, 3.287, 10.498], [7.97, 1.132, 6.603], [10.423, 5.112, 7.835], [10.426, 8.137, 11.142], [10.574, 9.111, 17.802], [5.212, 7.746, 16.354], [6.237, 7.263, 23.514], [7.196, 0.191, 19.661], [7.752, 3.903, 19.68], [5.228, 5.553, 17.906], [2.499, 3.722, 19.71], [7.774, 2.084, 17.892], [8.999, 2.011, 21.752], [2.279, 9.008, 23.14], [4.866, 0.26, 22.041], [10.542, 1.896, 17.895], [10.113, 3.762, 22.041], [6.624, 5.536, 19.436], [6.278, 5.506, 21.558], [2.574, 2.324, 17.555], [4.828, 1.765, 18.728], [4.813, 9.2, 18.459], [8.679, 7.258, 23.566], [3.427, 0.259, 23.565], [3.75, 5.51, 21.753], [2.356, 10.683, 19.305], [0.986, 7.261, 23.512], [10.475, 3.727, 19.853], [6.237, 3.759, 23.516], [1.029, 9.008, 21.555], [3.427, 3.759, 23.568], [2.279, 5.509, 23.14], [8.678, 0.259, 23.565], [7.531, 9.008, 23.142], [1.726, 7.654, 14.2], [2.28, 2.007, 23.141], [5.215, 3.912, 19.897], [1.028, 5.51, 21.554], [10.333, 0.226, 19.968], [1.192, 9.05, 19.502], [5.191, 7.167, 19.899], [3.75, 2.011, 21.752], [9.001, 9.009, 21.751], [8.999, 5.51, 21.75], [1.084, 8.867, 15.888], [1.983, 10.603, 16.233], [7.791, 7.19, 19.624], [2.432, 7.397, 19.456], [8.678, 3.761, 23.568], [6.277, 2.001, 21.558], [3.992, 7.238, 18.022], [1.027, 2.0, 21.556], [1.364, 5.491, 19.396], [7.716, 8.775, 17.675], [7.53, 2.007, 23.142], [6.533, 8.797, 19.419], [4.012, 3.745, 18.208], [9.245, 7.161, 17.974], [1.343, 2.036, 19.465], [6.585, 9.138, 15.692], [4.864, 3.76, 22.045], [6.598, 2.176, 19.466], [3.427, 7.259, 23.566], [6.278, 9.007, 21.558], [2.48, 7.852, 16.788], [10.116, 0.26, 22.039], [7.53, 5.509, 23.143], [3.75, 9.009, 21.751], [0.987, 3.761, 23.51], [4.865, 7.261, 22.042], [6.237, 0.26, 23.514], [0.986, 0.26, 23.512], [10.385, 7.266, 19.795], [1.107, 1.946, 16.165], [10.16, 7.387, 16.074], [10.116, 7.26, 22.039], [2.204, 9.057, 11.998], [5.19, 3.373, 16.527], [10.309, 9.526, 14.253], [9.397, 7.401, 13.967], [5.859, 4.94, 13.815], [8.896, 0.224, 18.142], [1.62, 5.786, 15.68], [10.268, 3.521, 13.896], [3.738, 4.341, 12.189], [7.903, 5.605, 17.536], [10.577, 5.51, 17.842], [2.738, 5.39, 17.778], [8.14, 10.639, 15.916], [9.37, 2.542, 15.711], [9.143, 3.749, 18.034], [6.148, 5.777, 15.796], [1.27, 3.728, 15.443], [3.485, 5.266, 14.757], [3.758, 0.347, 17.564], [6.025, 8.441, 12.271]]}, "notes_on_the_results": {"known_limit": "Where our DFT code holds a lanthanide's 4f shell in the core, it uses pslibrary's PAW files with an added f projector. That projector was set by agreement with VASP, so a repeat in VASP isn't wholly independent. "}, "run_times": ["melt and quench of 2 cells with the learned potential PET-MAD, 64 runs (164 atoms): 1,967 to 5,433 s each on 4 vCPUs (AMD EPYC, Intel Xeon).", "r²SCAN relaxation in our DFT code, 128 runs (164 atoms): 155 to 978 s each on 16 vCPUs (AMD EPYC, Intel Xeon).", "HSE06 single point in our DFT code, 4 runs (164 atoms): 608 to 1,750 s each on 16 vCPUs (AMD EPYC, Intel Xeon)."]}